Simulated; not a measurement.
{"formula": "Ba3Y4Te8", "space_group": "C2/m", "property": "relaxed structure and formation energy", "method": {"name": "r²SCAN+rVV10", "program": "dft"}, "notes": ["The values with spin–orbit coupling rest on a further run, with no atom moved. All the others leave it out.", "The hull is built from a list of measured and predicted phases of these elements, in the same method. Most of those were relaxed by a learned potential and then loosely by DFT, which in a few left the potential's cell as it was.", "In our tests the cohesive energies of 22 transition metals missed by 0.4 eV per atom on average, and a compound carries its elements' errors in proportion.", "The states at the Fermi level are averaged over about 0.1 eV.", "A label such as Ba1 counts that element's sites, in the structure's order.", "The formation energy is relative to bcc Ba, hcp Y (ferromagnetic in r²SCAN+rVV10, unlike the real metal; the moments lower that metal by about 40 meV per Y atom) and trigonal Te.", "Our list of phases has no other structure of this formula, so none was compared."], "structure": {"cell": {"a": 12.983, "b": 13.027, "c": 9.028, "beta": 133.7}, "sites": [["Ba", "2a", 0, 0, 0], ["Ba", "4e", 0.25, 0.25, 0], ["Y", "2b", 0, 0.5, 0], ["Y", "2d", 0, 0.5, 0.5], ["Y", "4f", 0.25, 0.25, 0.5], ["Te", "4g", 0, 0.2618, 0], ["Te", "4h", 0, 0.2589, 0.5], ["Te", "4i", 0.2662, 0, 0.5222], ["Te", "4i", 0.2771, 0, 0.0265]], "relaxed_in": "r²SCAN+rVV10", "before_relaxation": {"source": "a guess, made by putting other elements into a known structure and scaling its cell", "space_group": "C2/m", "cell": {"a": 12.957, "b": 12.993, "c": 9.143, "beta": 134.55}, "sites": [["Ba", "2a", 0, 0, 0], ["Ba", "4e", 0.25, 0.25, 0], ["Y", "2b", 0, 0.5, 0], ["Y", "2d", 0, 0.5, 0.5], ["Y", "4f", 0.25, 0.25, 0.5], ["Te", "4g", 0, 0.2515, 0], ["Te", "4h", 0, 0.2491, 0.5], ["Te", "4i", 0.2494, 0, 0.5042], ["Te", "4i", 0.2545, 0, 0.0032]]}}, "values": {"formation_energy_eV_per_atom": -1.72, "energy_above_hull_meV_per_atom": 133, "cohesive_energy_eV_per_atom": 4.66, "band_gap_eV": 0.0, "states_at_fermi_level_per_eV_per_atom": 0.32, "unenhanced_sommerfeld_coefficient_mJ_per_K2_per_mol_of_atoms": 0.75, "density_g_per_cm3": 5.38, "volume_Å3_per_atom": 36.79, "magnetic_order": "none", "formation_energy_with_spin_orbit_eV_per_atom": -1.712, "band_gap_with_spin_orbit_eV": 0.0, "states_at_fermi_level_with_spin_orbit_per_eV_per_atom": 0.32, "dimensions_of_bonding": 3, "is_polar": false, "nearest_neighbours_Å": {"Y–Te": 3.06, "Ba–Te": 3.25}, "neighbours": {"Ba1": "6 Te (4 at 3.41 and 2 at 3.44 Å) [BaTe₆ octahedron, angles 84 to 96°]", "Ba2": "6 Te (2 at 3.25 and 4 at 3.27 Å) [BaTe₆ octahedron, angles 84 to 96°]", "Y1": "6 Te (2 at 3.06, 2 at 3.10 and 2 at 3.12 Å) [YTe₆ octahedron]", "Y2": "6 Te (2 at 3.09, 2 at 3.14 and 2 at 3.18 Å) [YTe₆ octahedron, angles 86 to 94°]", "Y3": "6 Te (2 at 3.25, 2 at 3.26 and 2 at 3.27 Å) [YTe₆ octahedron, angles 85 to 95°]", "Te1": "3 Y (1 at 3.10 and 2 at 3.27 Å) and 3 Ba (2 at 3.25 and 1 at 3.41 Å)", "Te2": "3 Y (1 at 3.14 and 2 at 3.25 Å) and 2 Ba at 3.27 Å", "Te3": "4 Y (1 at 3.12, 1 at 3.18 and 2 at 3.26 Å) and 1 Ba at 3.41 Å", "Te4": "2 Y at 3.06 and 3.09 Å and 3 Ba (2 at 3.27 and 1 at 3.44 Å)"}, "lowest_mixture_of_other_formulas": [{"formula": "Y5Te6", "space_group": "C2/m", "share_of_atoms": 0.489, "formation_energy_eV_per_atom": -1.663, "structure_is_from": "Alexandria"}, {"formula": "BaTe", "space_group": "Fm-3m", "share_of_atoms": 0.356, "formation_energy_eV_per_atom": -2.114, "structure_is_from": "the Materials Project"}, {"formula": "BaY2Te4", "space_group": "Pnma", "share_of_atoms": 0.156, "formation_energy_eV_per_atom": -1.85, "structure_is_from": "the Materials Project"}], "energy_above_that_mixture_meV_per_atom": 133}, "notes_on_the_results": {"notes": ["DFT reaches this structure both by itself and after a learned potential has taken the relaxation's first steps. No distortion of lower symmetry was looked for, except any that an order of spins or orbitals brings, so the crystal may be unstable against one.", "Through its 6 Te, Ba1 shares edges with 4 Ba and 6 Y, and corners with 6 Y. Through its 6 Te, Ba2 shares edges with 2 Ba and 8 Y, and corners with 6 Ba (Ba–Te–Ba 171 to 176°). Through its 6 Te, Y1 shares edges with 4 Ba and 6 Y, and corners with 6 Ba. Through its 6 Te, Y2 shares edges with 6 Ba and 6 Y. Through its 6 Te, Y3 shares edges with 6 Ba and 4 Y, and corners with 6 Y (Y–Te–Y 174 to 176°).", "No lower state came from starting with parallel or opposed spins. The first, coarse run had moments, which died in the relaxation."], "on_the_method": {"known_error": "On compounds with a large volume per atom in our tests, it missed measured formation enthalpies by 0.06 eV per atom and volumes by 1.7% on average. Its competing phases and elements may have used any of our builds. Put on one zero, their energies agreed within 0.13 meV per atom in nine of ten, but about one magnetic run in fifty ended in another state."}}, "run_times": {"relaxation_and_ground_state": ["The learned potential PET-MAD, first guess at the structure, which DFT may not use (15 atoms): 16 s on 4 vCPUs (AMD EPYC).", "r²SCAN+rVV10 single point, 2 runs (15 atoms, 16 k-points, spin-polarised): 42 to 49 s each on 4 vCPUs (Intel Xeon).", "r²SCAN+rVV10 single point, 9 runs (light settings): from 5 s (15 atoms, 4×4×4 k-mesh) to 32 s (30 atoms, 32 k-points, spin-polarised) on 16 vCPUs (AMD EPYC), summing to 2.7 min.", "r²SCAN+rVV10 relaxation, 5 runs (15 atoms): from 12 s (180 k-points, 2 steps) to 31 s (4×4×4 k-mesh, spin-polarised, 6 steps) on 16 vCPUs (AMD EPYC), summing to 1.7 min.", "r²SCAN+rVV10 single point with band energies (15 atoms, 90 k-points, bands at 144 k-points): 30 s on 16 vCPUs (AMD EPYC).", "r²SCAN+rVV10 single point with density of states (15 atoms, 45 k-points, 360-point k-mesh for the density of states): 16 s on 16 vCPUs (AMD EPYC).", "r²SCAN+rVV10+SOC single point with density of states (15 atoms, 45 k-points, 360-point k-mesh for the density of states): 53 s on 16 vCPUs (AMD EPYC).", "Together these used 1.7 vCPU-hours."]}}